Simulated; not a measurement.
{"formula": "RuPdAs6", "space_group": "C2/m", "property": "relaxed structure and formation energy", "method": {"name": "r²SCAN", "program": "dft", "known_error": "On compounds other than oxides and halides in our tests, it missed measured formation enthalpies by 0.06 eV per atom and volumes by 1.6% on average. Its competing phases and elements may have used any of our builds. Put on one zero, their energies agreed within 0.13 meV per atom in nine of ten, but about one magnetic run in fifty ended in another state."}, "notes": ["A learned potential took the relaxation's first steps, and DFT finished it. No distortion of lower symmetry was looked for, except any that an order of spins or orbitals brings, so the crystal may be unstable against one.", "The hull is built from a list of measured and predicted phases of these elements, in the same method. Most of those were relaxed by a learned potential and then loosely by DFT, which in a few left the potential's cell as it was.", "In our tests the cohesive energies of 22 transition metals missed by 0.4 eV per atom on average, and a compound carries its elements' errors in proportion.", "A label such as As1 counts that element's sites, in the structure's order.", "The formation energy is relative to hcp Ru, fcc Pd (ferromagnetic in r²SCAN, unlike the real metal; the moments lower that metal by about 10 meV per Pd atom) and black As (not its usual form).", "Our list of phases has no other structure of this formula, so none was compared."], "caution": "Some of these results are doubtful; see the notes after them.", "structure": {"cell": {"a": 12.101, "b": 8.556, "c": 8.555, "beta": 135.06}, "sites": [["Ru", "4e", 0.25, 0.25, 0], ["Pd", "4f", 0.25, 0.25, 0.5], ["As", "4i", 0.1441, 0, 0.5002], ["As", "4i", 0.1463, 0, 0.8044], ["As", "8j", 0.0051, 0.3495, 0.86], ["As", "8j", 0.1505, 0.3546, 0.6555]], "relaxed_in": "r²SCAN", "before_relaxation": {"source": "a guess, made by putting other elements into another crystal's structure, and relaxing or resizing it with learned potentials", "space_group": "C2/m", "cell": {"a": 12.126, "b": 8.561, "c": 8.576, "beta": 134.99}, "sites": [["Ru", "4e", 0.25, 0.25, 0], ["Pd", "4f", 0.25, 0.25, 0.5], ["As", "4i", 0.1433, 0, 0.5004], ["As", "4i", 0.1456, 0, 0.8044], ["As", "8j", 0.0069, 0.3496, 0.8626], ["As", "8j", 0.1498, 0.3547, 0.6568]]}}, "values": {"formation_energy_eV_per_atom": -0.324, "energy_above_hull_meV_per_atom": 0, "cohesive_energy_eV_per_atom": 3.78, "band_gap_eV": 0.0, "states_at_fermi_level_per_eV_per_atom": 0.03, "unenhanced_sommerfeld_coefficient_mJ_per_K2_per_mol_of_atoms": 0.06, "density_g_per_cm3": 6.97, "volume_Å3_per_atom": 19.55, "magnetic_order": "none", "dimensions_of_bonding": 3, "is_polar": false, "nearest_neighbours_Å": {"Ru–As": 2.43, "As–As": 2.48, "Pd–As": 2.49}, "neighbours": {"Ru": "6 As (4 at 2.43 and 2 at 2.44 Å) [RuAs₆ octahedron, angles 84 to 96°]", "Pd": "6 As (2 at 2.49 and 4 at 2.51 Å) [PdAs₆ octahedron, angles 82 to 98°]", "As1": "2 As at 2.48 and 2.58 Å and 2 Pd at 2.49 Å", "As2": "2 Ru at 2.44 Å and 2 As at 2.48 and 2.58 Å", "As3": "1 Ru at 2.43 Å, 2 As at 2.48 and 2.58 Å and 1 Pd at 2.51 Å", "As4": "1 Ru at 2.43 Å, 2 As at 2.49 and 2.57 Å and 1 Pd at 2.51 Å"}, "lowest_mixture_of_other_formulas": [{"formula": "PdAs2", "space_group": "Pa-3", "share_of_atoms": 0.375, "formation_energy_eV_per_atom": -0.345, "structure_is_from": "the Materials Project"}, {"formula": "RuAs2", "space_group": "Pnnm", "share_of_atoms": 0.375, "formation_energy_eV_per_atom": -0.451, "structure_is_from": "the Materials Project"}, {"formula": "As", "share_of_atoms": 0.25}], "energy_above_that_mixture_meV_per_atom": -25}, "notes_on_the_results": {"notes": ["The states at the Fermi level are averaged over about 0.1 eV. Its bands overlap so little that this average may be what gives it most of them, so they and the Sommerfeld coefficient are only rough.", "Through its 6 As, Ru shares corners with 2 Ru (Ru–As–Ru 122°) and 4 Pd. Through its 6 As, Pd shares corners with 4 Ru and 2 Pd (Pd–As–Pd 118°).", "The relaxed crystal is itself among the listed phases, one built by analogy with a form of OsPdAs₆.", "No moments survive from a start with parallel spins.", "It has no gap, as the valence and conduction bands overlap, by at least 0.15 eV.", "Its bands, in r²SCAN, touch or overlap only slightly, and that functional can close a real gap."]}, "run_times": {"relaxation_and_ground_state": ["The learned potential PET-MAD, first guess at the structure, which DFT may not use (16 atoms): 13 s on 4 vCPUs (AMD EPYC).", "r²SCAN single point, 2 runs (16 atoms): 18 s (3×3×3 k-mesh, spin-polarised) and 19 s (105 k-points, light settings) on 4 vCPUs.", "r²SCAN single point, 2 runs (16 atoms): 10 s (105 k-points, spin-polarised, light settings) and 17 s (256 k-points) on 16 vCPUs (AMD EPYC).", "r²SCAN relaxation (16 atoms, 108 k-points, 6 steps): 16 s on 16 vCPUs (AMD EPYC).", "r²SCAN single point with band energies, 3 runs (16 atoms, 180 k-points): from 18 s (bands at 34 k-points) to 74 s (bands at 244 k-points) on 16 vCPUs, summing to 1.9 min.", "Together these used 44 vCPU-minutes."]}}